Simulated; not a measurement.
{"formula": "Ti4GeC2Bi", "space_group": "P-6m2", "property": "relaxed structure and formation energy", "method": {"name": "r²SCAN", "program": "dft", "known_error": "On alloys and other crystals with few anions or none in our tests, it missed measured formation enthalpies by 0.05 eV per atom and volumes by 1.5% on average. Its competing phases and elements may have used any of our builds. Put on one zero, their energies agreed within 0.13 meV per atom in nine of ten, but about one magnetic run in fifty ended in another state."}, "notes": ["A learned potential took the relaxation's first steps, and DFT finished it. No distortion of lower symmetry was looked for, except any that an order of spins or orbitals brings, so the crystal may be unstable against one.", "The values with spin–orbit coupling rest on a further run, with no atom moved. All the others leave it out.", "The hull is built from a list of measured and predicted phases of these elements, in the same method. Most of those were relaxed by a learned potential and then loosely by DFT, which in a few left the potential's cell as it was.", "In our tests the cohesive energies of 22 transition metals missed by 0.4 eV per atom on average, and a compound carries its elements' errors in proportion.", "Without spin–orbit coupling, which lowers free atoms of Tl, Pb, Bi and Po, the cohesive energy is too high.", "The states at the Fermi level are averaged over about 0.1 eV.", "A label such as Ti1 counts that element's sites, in the structure's order.", "Our list of phases has no other structure of this formula, so none was compared."], "values": {"formation_energy_eV_per_atom": -0.717, "energy_above_hull_meV_per_atom": 85, "cohesive_energy_eV_per_atom": 5.73, "band_gap_eV": 0.0, "states_at_fermi_level_per_eV_per_atom": 0.55, "unenhanced_sommerfeld_coefficient_mJ_per_K2_per_mol_of_atoms": 1.3, "density_g_per_cm3": 7.06, "volume_Å3_per_atom": 14.61, "magnetic_order": "none", "formation_energy_with_spin_orbit_eV_per_atom": -0.707, "band_gap_with_spin_orbit_eV": 0.0, "states_at_fermi_level_with_spin_orbit_per_eV_per_atom": 0.56, "dimensions_of_bonding": 3, "is_polar": false, "nearest_neighbours_Å": {"Ti–C": 2.13, "Ti–Ge": 2.75, "Ti–Bi": 3.01}, "neighbours": {"Ti1": "3 C at 2.13 Å, 9 Ti (3 at 2.87 and 6 at 3.19 Å) and 3 Bi at 3.01 Å", "Ti2": "3 C at 2.16 Å, 3 Ge at 2.75 Å and 9 Ti (3 at 2.87 and 6 at 3.19 Å)", "Ge": "6 Ti at 2.75 Å [distorted trigonal prism]", "C": "6 Ti (3 at 2.13 and 3 at 2.16 Å) [CTi₆ octahedron, angles 84 to 97°]", "Bi": "6 Ti at 3.01 Å and 6 Bi at 3.19 Å [anticuboctahedron]"}, "shortest_distances_of_other_pairs_Å": {"Ge–Ge": 3.19}, "lowest_mixture_of_other_formulas": [{"formula": "Ti6C5", "space_group": "C2/m", "share_of_atoms": 0.458, "formation_energy_eV_per_atom": -0.984, "structure_is_from": "Alexandria"}, {"formula": "Ti10Ge6C", "space_group": "P-31m", "share_of_atoms": 0.354, "formation_energy_eV_per_atom": -0.83, "structure_is_by_analogy": true}, {"formula": "Bi", "share_of_atoms": 0.104}, {"formula": "Ti2CBi", "space_group": "P2_1/m", "share_of_atoms": 0.083, "formation_energy_eV_per_atom": -0.673, "structure_is_by_analogy": true}], "energy_above_that_mixture_meV_per_atom": 85}, "structure": {"cell": {"a": 3.19, "c": 13.266}, "sites": [["Ti", "2g", 0, 0, 0.3201], ["Ti", "2h", "1/3", "2/3", 0.1542], ["Ge", "1a", 0, 0, 0], ["C", "2i", "2/3", "1/3", 0.2394], ["Bi", "1d", "1/3", "2/3", 0.5]], "relaxed_in": "r²SCAN", "before_relaxation": {"source": "a calculated one from the Open Quantum Materials Database", "space_group": "P-6m2", "cell": {"a": 3.194, "c": 13.323}, "sites": [["Ti", "2g", 0, 0, 0.3205], ["Ti", "2h", "1/3", "2/3", 0.1547], ["Ge", "1a", 0, 0, 0], ["C", "2i", "2/3", "1/3", 0.2395], ["Bi", "1d", "1/3", "2/3", 0.5]]}}, "notes_on_the_results": {"notes": ["Through its 3 C, each Ti shares edges with 3 Ti, and corners with 9 Ti (Ti–C–Ti 95 to 179°). That count leaves out Ge and Bi.", "The formation energy is relative to ω-Ti (lower in r²SCAN than its usual form), diamond Ge, graphite and rhombohedral Bi.", "No lower state came from starting with parallel or opposed spins."]}, "run_times": {"relaxation_and_ground_state": ["The learned potential PET-MAD, first guess at the structure, which DFT may not use (8 atoms): 13 s on 4 vCPUs (AMD EPYC).", "r²SCAN single point, 11 runs: from 8 s (8 atoms, 363 k-points, light settings) to 34 s (16 atoms, 242 k-points, spin-polarised, light settings) on 4 vCPUs (AMD EPYC), summing to 2.8 min.", "r²SCAN single point, 2 runs (16 atoms, spin-polarised, light settings): 18 s (216 k-points) and 19 s (288 k-points) on 16 vCPUs (AMD EPYC).", "r²SCAN relaxation (8 atoms, 432 k-points, 6 steps): 22 s on 4 vCPUs (AMD EPYC).", "r²SCAN relaxation (8 atoms, 1,024 k-points, 6 steps): 17 s on 16 vCPUs (Intel Xeon).", "r²SCAN single point with band energies (8 atoms, 432 k-points, bands at 164 k-points): 24 s on 4 vCPUs (AMD EPYC).", "r²SCAN single point with density of states (8 atoms, 243 k-points, 1,944-point k-mesh for the density of states): 21 s on 4 vCPUs (AMD EPYC).", "r²SCAN+SOC single point with density of states (8 atoms, 243 k-points, 1,944-point k-mesh for the density of states): 20 s on 16 vCPUs (AMD EPYC).", "Together these used 36 vCPU-minutes."]}}